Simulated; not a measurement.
{"formula": "Ag2In2GeSe6", "space_group": "Cc", "property": "relaxed structure and ground state", "method": {"name": "RPBE", "program": "dft", "in_general": "The crystal is relaxed with density functional theory in a plane-wave PAW code, using RPBE, a GGA functional, with spin. DFT starts from a learned potential's guess (PET-MAD or PET-OMat) where that lies near the starting structure, and from the starting structure too where the guess goes far. A few collinear magnetic orders are tried wherever a moment survives, and the relaxation keeps the starting symmetry unless such an order lowers it. All this is at 0 K, for perfectly ordered crystals, without zero-point energy, spin–orbit coupling, a Hubbard U or long-range dispersion forces."}, "values": {"volume_Å3_per_atom": 29.79, "density_g_per_cm3": 5.03, "formation_energy_eV_per_atom": -0.35, "band_gap_eV": 0.65, "least_direct_gap_eV": 0.65, "magnetic_order": "none"}, "structure": {"cell": {"a": 13.295, "b": 7.853, "c": 13.259, "beta": 108.75}, "sites": [["Ag", "4a", 0, 0.099, 0], ["Ag", "4a", 0.194, 0.3025, 0.6488], ["In", "4a", 0.0082, 0.4086, 0.3019], ["In", "4a", 0.3402, 0.0611, 0.0017], ["Ge", "4a", 0.2668, 0.2253, 0.2463], ["Se", "4a", 0.0059, 0.2578, 0.4837], ["Se", "4a", 0.2004, 0.0216, 0.8056], ["Se", "4a", 0.1993, 0.2489, 0.0572], ["Se", "4a", 0.2092, 0.4785, 0.3142], ["Se", "4a", 0.3876, 0.2263, 0.616], ["Se", "4a", 0.456, 0.2415, 0.3008]], "relaxed_in": "RPBE", "starting_structure": "a measured one from the Crystallography Open Database", "before_relaxation": {"space_group": "Cc", "cell": {"a": 12.692, "b": 7.492, "c": 12.644, "beta": 109.5}, "sites": [["Ag", "4a", 0, 0.089, 0], ["Ag", "4a", 0.2027, 0.2947, 0.6597], ["In", "4a", 0.0205, 0.408, 0.3071], ["In", "4a", 0.3399, 0.0632, 0.0055], ["Ge", "4a", 0.2725, 0.2355, 0.2483], ["Se", "4a", 0.0091, 0.2639, 0.4894], ["Se", "4a", 0.1941, 0.0089, 0.8058], ["Se", "4a", 0.1966, 0.2661, 0.0553], ["Se", "4a", 0.2254, 0.4864, 0.3328], ["Se", "4a", 0.3925, 0.23, 0.62], ["Se", "4a", 0.4647, 0.2465, 0.294]]}}, "measured": ["Measured at an unlisted temperature: a = 12.692 Å, b = 7.492 Å, c = 12.644 Å and β = 109.50° (Krykhovets et al., Journal of Alloys and Compounds, 1999; COD 1509808). The relaxed volume is 15.7% larger. In the measured cell, the relaxed fractional coordinates put every atom within 0.21 Å of its measured place."], "notes_on_the_results": {"notes": ["Relaxed Ag₂In₂GeSe₆: space group Cc, 22 atoms in the primitive cell, 29.79 Å³ per atom, 5.03 g/cm³", "Neighbours: Ag1 has 4 Se (1 at 2.77, 2 at 2.81 and 1 at 2.82 Å) [AgSe₄, with angles of 88 to 124°]. Ag2 has 4 Se at 2.74 to 3.01 Å [AgSe₄, with angles of 86 to 122°]. In1 and In2 have 4 Se at 2.67 to 2.70 Å [InSe₄ tetrahedron, angles 90 to 118°]. Ge has 4 Se at 2.37 to 2.41 Å [GeSe₄ tetrahedron, angles 106 to 114°]. Se1 and Se5 have 2 In at 2.68 to 2.70 Å and 2 Ag at 2.77 to 2.82 Å. Se2, Se3, Se4 and Se6 have 1 Ge at 2.37 to 2.41 Å, 1 In at 2.67 to 2.70 Å and 1 Ag at 2.74 to 3.01 Å. The shortest In–Ge distance is 3.89 Å, Ag–Ge 3.94 Å and In–In 3.98 Å.", "Formation energy: −0.350 eV per atom, from fcc Ag (space group Fm-3m), tetragonal In (space group I4/mmm), Ge (space group Fd-3m) and trigonal Se (space group P3_121).", "Magnetism: no moments survive from a start with parallel spins.", "Band gap (RPBE): 0.65 eV, direct, at Γ."]}, "run_times": {"this_calculation": ["The learned potential PET-MAD, first guess at the structure, which DFT may not use (22 atoms): 12 s on 4 vCPUs (Intel Xeon).", "RPBE single point, 2 runs (22 atoms): 44 s (18 k-points, spin-polarised) and 45 s (64 k-points) on 4 vCPUs (AMD EPYC).", "RPBE single point (22 atoms, 120 k-points): 29 s on 16 vCPUs (AMD EPYC).", "RPBE relaxation (22 atoms, 32 k-points, 9 steps): 45 s on 16 vCPUs (AMD EPYC).", "RPBE single point with band energies (22 atoms, 32 k-points, bands at 77 k-points): 43 s on 16 vCPUs (AMD EPYC).", "RPBE single point with band energies (22 atoms, 32 k-points, bands at 5 k-points): 29 s on 4 vCPUs (AMD EPYC).", "Together these used 40 vCPU-minutes."]}}